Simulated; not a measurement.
{"formula": "Ag2CdSiSe3S", "space_group": "Cm", "property": "quasiparticle band gap", "method": {"name": "G₀W₀ from r²SCAN with the DFT code's correction for the incomplete basis, without phonons or spin–orbit coupling, but for the values that name the coupling", "program": "The DFT code, with the basis correction from", "known_error": "In our tests on 29 compounds of Ag, G₀W₀ from r²SCAN with the basis correction and the self-energy's diagonal alone missed 16 measured band gaps by 0.2 eV on average (by 7% in the median) and by 0.4 at worst, and was too wide in 4 and too narrow in 12. It lay from 0.27 eV below to 0.70 eV above the 13 measured optical gaps, which excitons can lower, and differed from them by 9% in the median. Spin–orbit coupling was included in those tests."}, "notes": ["For the gap with spin–orbit coupling, each band edge is moved as the coupling moves it in r²SCAN.", "Coordinates of k are in the reciprocal axes of the conventional cell."], "structure": {"cell": {"a": 8.05, "b": 8.149, "c": 7.134, "beta": 123.69}, "sites": [["Ag", "4b", 0, 0.2303, 0], ["Cd", "2a", 0.5122, 0, 0.4839], ["Si", "2a", 1.0114, 0, 0.4836], ["Se", "2a", 0.6703, 0, 0.2408], ["Se", "4b", 0.1157, 0.2221, 0.7178], ["S", "2a", 0.1257, 0, 0.2758]], "relaxed_in": "r²SCAN+rVV10", "starting_structure": "a calculated one from the Open Quantum Materials Database"}, "values": {"band_gap_eV": 1.77, "gap_type": "indirect", "valence_top_at": "zone-boundary point k = (1, 0, −0.5)", "conduction_bottom_at": "Γ", "least_direct_gap_eV": 1.9, "least_direct_gap_at": "Γ", "numerical_error_eV": 0.25, "quasiparticle_weight_at_valence_top": 0.77, "quasiparticle_weight_at_conduction_bottom": 0.8, "gap_between_the_same_states_in_r²SCAN_eV": 0.94, "gap_between_the_same_states_with_bare_exchange_eV": 7.4, "band_gap_with_spin_orbit_eV": 1.77, "least_direct_gap_with_spin_orbit_eV": 1.87}, "ground_state": {"method": "r²SCAN+rVV10", "program": "dft", "energy_above_hull_meV_per_atom": 43, "band_gap_eV": 0.89, "magnetic_order": "none"}, "notes_on_the_results": {"notes": ["G₀W₀ starts from r²SCAN without rVV10, whose gap on this structure is 0.94 eV.", "On 72 k-points, with the screening and the empty bands cut off at 100 eV, G₀W₀'s gap is an unconverged 1.51 eV between the final edge states. Extrapolating the mesh, from 32 and 72 points, changes that by +0.03 eV. The DFT code's own correction for the incomplete basis, taken from two further runs on that finer mesh, one without it and one with it and with the program's own choice of bands and screening cutoff, changes it by +0.23 eV. The numerical error is about ±0.25 eV, mostly from the basis. The basis's share of that error isn't measured for this crystal, but is taken as 40% of the correction, and at least 0.25 eV.", "The compact d levels of Ag converge very slowly with the basis in GW, so where they form a band edge, the gap rests on the DFT code's correction for that basis, and may be off by a few tenths of an eV.", "Spin–orbit coupling changes r²SCAN's gap by under 0.02 eV.", "As is usual, this G₀W₀ takes only the self-energy's diagonal, and linearises the quasiparticle equation. The weights Z are from the runs without the basis correction.", "The DFT code gives the quasiparticle levels and their correction for the basis, and our own scripts extrapolate them in k-points and interpolate them onto a denser mesh of k-points."]}, "run_times": {"this_property": ["G₀W₀@r²SCAN quasiparticle energies with their ground state, 2 runs (8 atoms, 500 bands, 100 eV screening cutoff): 23 s (32 k-points) and 1.8 min (72 k-points) on 16 vCPUs (AMD EPYC).", "r²SCAN+rVV10 single point with band energies (8 atoms, 128 k-points, bands at 30 k-points): 18 s on 4 vCPUs (Intel Xeon 6975P-C).", "G₀W₀@r²SCAN quasiparticle energies without the basis correction, with their ground state (8 atoms, 72 k-points, 500 bands, 100 eV screening cutoff): 4.1 min on 4 vCPUs (Intel Xeon).", "G₀W₀@r²SCAN quasiparticle energies with the basis correction, with their ground state (8 atoms, 72 k-points, 317 bands, 100 eV screening cutoff): 4.0 min on 4 vCPUs (Intel Xeon).", "r²SCAN single point, 2 runs (8 atoms): 14 s (60 k-points) and 16 s (200 k-points) on 4 vCPUs.", "r²SCAN single point with band energies, 2 runs (8 atoms, 128 k-points): 15 s (bands at 10 k-points) and 46 s (bands at 173 k-points) on 4 vCPUs (Intel Xeon).", "r²SCAN+SOC single point with band energies (8 atoms, 75 k-points, with a search for the band edges over many further k-points): 3 s on one H100 GPU.", "r²SCAN single point with band energies (8 atoms, 128 k-points, bands at 1 k-point): 26 s on 4 vCPUs (Intel Xeon).", "r²SCAN+rVV10 single point with band energies (8 atoms, 128 k-points, bands at 1 k-point): 20 s on 4 vCPUs (Intel Xeon 6975P-C).", "Together these used 77 vCPU-minutes and 3 s of an H100."]}}